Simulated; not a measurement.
{"formula": "LaBO3", "space_group": "P-1", "property": "relaxed structure and formation energy", "method": {"name": "r²SCAN", "program": "dft", "known_error": "On oxides and halides in our tests, it missed measured formation enthalpies by 0.07 eV per atom and volumes by 1% on average. Its competing phases and elements may have used any of our builds. Put on one zero, their energies agreed within 0.13 meV per atom in nine of ten, but about one magnetic run in fifty ended in another state."}, "notes": ["The hull is built from a list of measured and predicted phases of these elements, in the same method. Most of those were relaxed by a learned potential and then loosely by DFT, which in a few left the potential's cell as it was.", "A label such as La1 counts that element's sites, in the structure's order.", "The formation energy is relative to double hcp La, α-rhombohedral B and O₂ molecules.", "The gap in r²SCAN is typically 20 to 30% too narrow, by our tests."], "values": {"formation_energy_eV_per_atom": -3.324, "energy_above_hull_meV_per_atom": 19, "cohesive_energy_eV_per_atom": 7.05, "band_gap_eV": 5.31, "gap_is_direct": true, "least_direct_gap_eV": 5.31, "density_g_per_cm3": 5.02, "volume_Å3_per_atom": 13.09, "magnetic_order": "none", "dimensions_of_bonding": 3, "is_polar": false, "nearest_neighbours_Å": {"B–O": 1.36, "La–O": 2.37}, "neighbours": {"La1 and La2": "8 O at 2.37 to 2.71 Å [more O from 3.56 Å]", "B1 and B2": "3 O at 1.36 to 1.39 Å", "O1": "1 B at 1.36 Å and 2 La at 2.37 and 2.66 Å", "O2, O3, O4 and O5": "1 B at 1.38 to 1.39 Å and 3 La at 2.47 to 2.71 Å", "O6": "1 B at 1.36 Å and 2 La at 2.37 and 2.48 Å"}, "shortest_distances_of_other_pairs_Å": {"La–B": 2.91}, "lowest_mixture_of_other_formulas": [{"formula": "La4B6O15", "space_group": "C2/c", "share_of_atoms": 0.726, "formation_energy_eV_per_atom": -3.177, "structure_is_from": "the Materials Project"}, {"formula": "La26O27(BO3)8", "space_group": "P1", "share_of_atoms": 0.274, "formation_energy_eV_per_atom": -3.533, "structure_is_from": "the Materials Project"}], "energy_above_that_mixture_meV_per_atom": -50}, "measured": ["Measured on LaBO3 (high-temperature monoclinic, P21/m): density 5.06 g/cm³ (directly measured density).", "Measured on LaBO3 (high-temperature monoclinic, P21/m): density 5.12 g/cm³ (X-ray density).", "Measured on LaBO3 (Pnma): volume 12.52 Å³/atom (diffraction).", "Measured on LaBO3 (Pnma): volume 12.39 Å³/atom (296 K, diffraction)."], "structure": {"cell": {"a": 6.488, "b": 6.656, "c": 6.654, "alpha": 95.72, "beta": 104.7, "gamma": 106.53}, "sites": [["La", "2i", 0.0565, 0.2005, 0.2843], ["La", "2i", 0.4522, 0.7418, 0.1713], ["B", "2i", -0.0135, 0.2654, 0.77], ["B", "2i", 0.486, 0.7538, 0.7235], ["O", "2i", 0.07, 0.5554, 0.2553], ["O", "2i", 0.1167, 0.8686, 0.1109], ["O", "2i", 0.1241, 0.1961, 0.672], ["O", "2i", 0.3523, 0.8575, 0.7899], ["O", "2i", 0.4127, 0.3589, 0.1394], ["O", "2i", 0.4522, 0.2233, 0.4558]], "relaxed_in": "r²SCAN", "before_relaxation": {"source": "a calculated one from the Open Quantum Materials Database", "space_group": "P-1", "cell": {"a": 6.383, "b": 6.64, "c": 6.649, "alpha": 94.62, "beta": 107.58, "gamma": 108.46}, "sites": [["La", "2i", 0.0653, 0.1963, 0.2895], ["La", "2i", 0.4329, 0.7277, 0.1501], ["B", "2i", 0.0015, 0.2746, 0.7766], ["B", "2i", 0.4742, 0.7563, 0.7121], ["O", "2i", 0.024, 0.5297, 0.225], ["O", "2i", 0.1162, 0.8704, 0.117], ["O", "2i", 0.1289, 0.2011, 0.6716], ["O", "2i", 0.3517, 0.8692, 0.7809], ["O", "2i", 0.415, 0.3527, 0.1435], ["O", "2i", 0.4822, 0.238, 0.4762]]}}, "notes_on_the_results": {"notes": ["DFT reaches this structure both by itself and after a learned potential has taken the relaxation's first steps. No distortion of lower symmetry was looked for, except any that an order of spins or orbitals brings, so the crystal may be unstable against one.", "Through its 8 O, each La shares edges with 6 La and 2 B, and corners with 2 La and 4 B. Through its 3 O, each B shares edges with 2 La, and corners with 4 La.", "The crystal lies 19 meV per atom above another structure of this formula, a measured one (COD 2208746) in space group Pnma. That structure has a formation energy of −3.343 eV per atom and 12.4 Å³ per atom, and is listed with 20 atoms in its primitive cell. On its own mesh of k-points, that structure's gap is 5.3 eV in r²SCAN.", "The relaxed crystal is itself among the listed phases, one built by analogy with a form of NdBO₃.", "No moments survive from a start with parallel spins.", "The band gap is direct, at a point near k = (0.09, 0.04, 0.08). The valence bands are as high at Γ, to within 0.01 eV. The conduction bands are as low at a point near k = (0.1, −0.05, 0.16), to within 0.01 eV. Here k is in the reciprocal axes of the conventional cell."]}, "run_times": {"relaxation_and_ground_state": ["The learned potential PET-MAD, first guess at the structure, which DFT may not use (20 atoms): 18 s on 4 vCPUs (AMD EPYC).", "r²SCAN single point, 3 runs (20 atoms): from 9 s (36 k-points, spin-polarised) to 11 s (180 k-points) on 16 vCPUs, summing to 29 s.", "r²SCAN relaxation, 2 runs (20 atoms, 7 steps): 7 s (3×3×3 k-mesh) and 14 s (36 k-points) on 16 vCPUs (AMD EPYC).", "r²SCAN single point with band energies, 3 runs (20 atoms, 36 k-points): from 5 s (bands at 30 k-points) to 13 s (bands at 155 k-points) on 16 vCPUs (AMD EPYC), summing to 24 s.", "Together these used 21 vCPU-minutes."]}}